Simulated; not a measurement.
{"formula": "Y3AgSiS7", "space_group": "P6_3", "property": "spin–orbit splittings at the band edges", "method": {"name": "r²SCAN with spin–orbit coupling", "program": "dft", "known_error": "In our tests on 11 semiconductors with no atom heavier than tellurium, r²SCAN's split-off energies were typically 5% under the measured ones (in Carrier and Wei, arXiv:cond-mat/0403409), while its gaps are usually too narrow, and its spin splittings have had only one test against measurement (Sakano et al., arXiv:1205.3005)."}, "notes": ["The bands, and so the gap, were made self-consistent with spin–orbit coupling, with no atom moved.", "Coordinates of k are in the reciprocal axes of the conventional cell.", "The remaining notes are on the crystal's structure and ground state.", "r²SCAN puts Cu's and Ag's filled d levels too high, so such a compound's gap is typically 0.6 to 1.1 eV too narrow, and can close."], "values": {"r²SCAN_gap_without_the_coupling_eV": 2.2, "r²SCAN_gap_with_the_coupling_eV": 2.2, "valence_top_at": "near k = (0, 0, 0.29)", "conduction_bottom_at": "K", "valence_spin_splitting_meV": 1, "conduction_spin_splitting_meV": 0}, "structure": {"cell": {"a": 10.05, "c": 5.665}, "sites": [["Ag", "2a", 0, 0, 0], ["Y", "6c", 0.1284, 0.361, 0.431], ["Si", "2b", "1/3", "2/3", 0.8389], ["S", "2b", "1/3", "2/3", 0.2097], ["S", "6c", 0.0994, 0.2731, 0.9568], ["S", "6c", 0.1106, 0.5865, 0.689]], "relaxed_in": "r²SCAN", "starting_structure": "a guess, made by putting other elements into another crystal's structure, and relaxing or resizing it with learned potentials"}, "ground_state": {"method": "r²SCAN", "program": "dft", "energy_above_hull_meV_per_atom": 11, "magnetic_order": "none"}, "notes_on_the_results": {"notes": ["Without the coupling, neither edge is a threefold level that lies clear of the other bands, so no split-off energy is given.", "Spins at the valence edge: the band's two branches lie within 1 meV of each other. The edge is a valley away from the k-points at which time reversal makes them meet, so it has no linear coefficient. Of such points the band comes nearest to the edge at A, 78 meV lower, near which its branches part by 2αk, with α of 0.71 eV Å along [0 0 1] and next to nothing across it.", "Spins at the conduction edge: the band's two branches lie within 1 meV of each other. The edge is a valley away from the k-points at which time reversal makes them meet, so it has no linear coefficient."]}, "run_times": {"this_property": ["r²SCAN+SOC single point with band energies (24 atoms, 36 k-points, with a search for the band edges over many further k-points): 70 s on 16 vCPUs (AMD EPYC)."]}}